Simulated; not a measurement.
{"formula": "C2H4N2O2", "space_group": "P2_1/c", "property": "Bader charges", "method": {"name": "r²SCAN+rVV10, with Bader's analysis of the density", "program": "our DFT code", "known_error": "In our tests on over 100 crystals, our DFT code's and VASP's mean charges of an element differed by 0.01 e in the median, and by about 0.3 e at most, in perchlorates, where our DFT code's match a calculation with all the electrons."}, "notes": ["Sites are numbered by element in the order of the structure's list, and are given only where an element's atoms differ by 0.05 e or more.", "A Bader charge is not an oxidation state: in a salt it's usually smaller, and in an alloy it also counts how the atoms share the space.", "Our own script averages the atoms' charges, and gives any maximum of the density on a bond between two like atoms of a non-metal or metalloid to those atoms.", "The remaining notes are on the crystal's structure and ground state.", "In a crystal of molecules, the gap in r²SCAN+rVV10 was typically 35 to 45% narrower than by G₀W₀ in our tests."], "caution": "The crystal's structure or ground state is in some doubt; see the notes after the results.", "values": {"mean_charges_e": {"C": 0.53, "H": 0.31, "O": -0.58, "N": -0.58}, "charges_of_unlike_sites_e": {"C1": 0.65, "C2": 0.41, "H1": 0.1, "H2": 0.52, "H3": 0.51, "H4": 0.13, "N1": -1.31, "N2": 0.16}, "mean_basin_volumes_Å3": {"C": 9.4, "H": 4.0, "O": 15.2, "N": 11.1}}, "structure": {"cell": {"a": 5.34, "b": 10.108, "c": 6.508, "beta": 96.14}, "sites": [["C", "4e", 0.1264, 0.1691, 0.1021], ["C", "4e", 0.3215, 0.0906, 0.1897], ["H", "4e", -0.038, 0.1179, 0.0289], ["H", "4e", 0.0425, 0.657, 0.9805], ["H", "4e", 0.2574, 0.1447, 0.6582], ["H", "4e", 0.3125, -0.0158, 0.189], ["O", "4e", 0.2914, 0.5618, 0.1391], ["O", "4e", 0.4268, 0.7363, 0.6945], ["N", "4e", 0.1115, 0.2016, 0.5974], ["N", "4e", 0.4602, 0.6414, 0.2122]], "relaxed_in": "r²SCAN+rVV10", "starting_structure": "a measured one from the Crystallography Open Database"}, "ground_state": {"method": "r²SCAN+rVV10", "program": "our DFT code", "energy_above_hull_meV_per_atom": 459, "magnetic_order": "none"}, "notes_on_the_results": {"notes": ["The remaining notes are on the crystal's structure and ground state.", "Its volume ends 10% smaller than in the measured structure from which it began. The calculation leaves out thermal and zero-point expansion.", "Another structure of this formula, a measured one (COD 2311095) in space group P2_1/c too, made of separate C₂H₄O₂N₂ molecules whose atoms are bonded differently, lies 227 meV per atom below the crystal."]}, "run_times": {"this_property": ["Our DFT code, r²SCAN+rVV10 single point with Bader charges (40 atoms, 120 k-points): 32 s on 16 vCPUs (Intel Xeon)."]}}